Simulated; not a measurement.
{"reaction": "NbEt5 → NbEt4 + Et", "what": "Loss of Et from pentaethylniobium as a radical, in the gas", "ligands": {"Et": "ethyl"}, "about": "Each species is calculated as one uncharged molecule in vacuum, in its lowest form found, whatever its form in a real solid, liquid or vapour. Molecules are chosen to fill series, and some have never been made.", "series": ["Loss of Et from MEt5 as a radical, in the gas", "Loss of X from NbX5 as a radical, in the gas", "Loss of Et from NbEtZ4 as a radical, in the gas"], "method": {"program": "The DFT code, in Gaussian basis sets, with all electrons and scalar relativity (X2C).", "structures": "Shapes, conformers and spins were searched with the learned potential OrbMol-v2. The lowest few of each spin were then relaxed in PBE0-D3(BJ), which also gave the harmonic vibrations. That used x2c-TZVPPall on C and H, and the energies' basis on other atoms.", "energies": "Single points on those structures, each with a search for lower electronic states, in x2c-TZVPPall (quadruple zeta from K on) with added diffuse functions, and with no counterpoise correction. Open shells are unrestricted, and so is a singlet where that lowers it. Each species has the spin that is lowest in ωB97M-V, which is the main method. ωB97M(2) is a double hybrid. Its second-order term can fail badly for a partly filled d shell, above all in the first row.", "CCSD(T)": "On restricted Hartree–Fock orbitals, in x2c-TZVPPall, plus MP2's change on going to x2c-QZVPPall with added diffuse functions. Hf to Hg instead have cc-pwCVTZ-PP and cc-pwCVQZ-PP, with core potentials. The valence is correlated, with any shells just under it, and the rest is frozen. It isn't extrapolated to a complete basis.", "thermal_terms": "An ideal gas at 1 bar, of rigid rotors with PBE0-D3(BJ)'s unscaled harmonic vibrations. The entropy of modes under about 100 cm⁻¹ is damped by Grimme's formula. Only one conformer counts, so entropies and free energies of floppy molecules are rough. All the methods share these terms, and the spin–orbit shift.", "charges_and_bond_orders": "Intrinsic charges and spin populations come from the DFT code's own form of intrinsic atomic orbitals, and bond orders are Wiberg–Mayer indices in similar orbitals.", "spin_orbit_coupling": "Its shift is that of self-consistent two-component PBE0, in a triple-zeta basis with spin–orbit core potentials on heavy atoms. A light degenerate radical has its first-order lowering instead, and a free F, Cl or Br atom has its hydride's shift plus that lowering (an atom's from the DFT code's built-in PBE atom)."}, "check_against_measurements": "This reaction counts as unchecked, as the check had too few cases like it. On 30 measured transition metals' bond enthalpies (nearly all to F, Cl or methyl, and none of them to Zr or Hf), ωB97M-V is off by a mean of 18 kJ/mol (4.8%), and passes the marks that were set beforehand.", "check_of_the_search": "Of 139 random reactions that were searched again, with 2.5 times the effort and other random starts, 0 of 263 species and 2 of 32 saddles came out over 4 kJ/mol lower. The largest fall in a barrier was 41 kJ/mol (13%). The reaction enthalpies moved by a mean of 0.1 kJ/mol (0.04%). That leaves out 1 whose repeat hadn't ended.", "products_less_reactants": {"enthalpy_at_298_K_kJ_per_mol": {"ωB97M-V": 179.9, "PBE0-D3(BJ)": 172.7, "r²SCAN-D4": 171.4, "ωB97M(2)": 196.4, "CCSD(T)": 196.4}, "agreement": "The 5 values agree on its sign. They span 25 kJ/mol, or 14% of ωB97M-V's.", "its_parts_kJ_per_mol": {"ωB97M-V electronic energy": 195.6, "spin–orbit shift": -0.1, "PBE0-D3(BJ) zero-point energy": -24.5, "heating to 298 K": 8.9}, "PBE0-D3(BJ)_entropy_at_298_K_J_per_mol_K": 245, "ωB97M-V_Gibbs_energy_at_1_bar_kJ_per_mol": {"298 K": 107, "500 K": 61, "700 K": 17}, "D3(BJ)_dispersion's_part_of_PBE0's_value_kJ_per_mol": 24.2}, "the_broken_bond_in_PBE0-D3(BJ)": {"ligand": "Et", "distances_Å": {"Nb–C": 2.191}, "bond_order": 0.82, "relaxed_force_constant_N_per_m": 165, "ligand's_intrinsic_charge_e": -0.3, "ligand's_Bader_charge_e": -0.44, "electronic_energy_to_part_the_unrelaxed_fragments_kJ_per_mol": 300, "their_relaxation_afterwards_kJ_per_mol": {"the rest": -73, "the ligand": -38}}, "ceilings_on_the_rate": {"method": "A rough ceiling, as no path was searched: the equilibrium constant, times the rate at which the two products would rejoin if every collision of hard spheres 5 Å across did so, and at most kT/h. A barrier to rejoining, a change of spin or the need to line up makes the real rate lower, perhaps by powers of ten. It's the forward rate alone, in the high-pressure limit, so a small molecule at a reactor's pressure can be far slower, and a surface far faster. The rates aren't checked against measurements, and an error of 10 kJ/mol changes one 8-fold at 300 °C. The methods share their entropies, whose error can be tenfold too, and isn't in the spread.", "200 °C": {"log10_of_the_rate_per_s": {"ωB97M-V": 2.5, "PBE0-D3(BJ)": 3.3, "r²SCAN-D4": 3.4, "ωB97M(2)": 0.7, "CCSD(T)": 0.7}, "spread_across_methods_in_powers_of_ten": 2.8, "in_ωB97M-V": {"set_by": "the products' parting", "ΔH_kJ_per_mol": 180, "log10_of_the_prefactor_of_exp(−ΔH/RT)_per_s": 22.4}}, "300 °C": {"log10_of_the_rate_per_s": {"ωB97M-V": 5.8, "PBE0-D3(BJ)": 6.4, "r²SCAN-D4": 6.6, "ωB97M(2)": 4.3, "CCSD(T)": 4.3}, "spread_across_methods_in_powers_of_ten": 2.3, "in_ωB97M-V": {"set_by": "the products' parting", "ΔH_kJ_per_mol": 180, "log10_of_the_prefactor_of_exp(−ΔH/RT)_per_s": 22.1}}, "400 °C": {"log10_of_the_rate_per_s": {"ωB97M-V": 8.1, "PBE0-D3(BJ)": 8.6, "r²SCAN-D4": 8.7, "ωB97M(2)": 6.8, "CCSD(T)": 6.8}, "spread_across_methods_in_powers_of_ten": 1.9, "in_ωB97M-V": {"set_by": "the products' parting", "ΔH_kJ_per_mol": 179, "log10_of_the_prefactor_of_exp(−ΔH/RT)_per_s": 21.9}}}, "species": [{"species": "NbEt5", "name": "pentaethylniobium", "formula": "C10H25Nb", "spin": "singlet", "starts_relaxed": {"by the learned potential": 40, "by DFT, until clearly higher": 2}, "in_PBE0-D3(BJ)": {"bonds_to_the_centre": [{"ligand": "Et", "count": 3, "distances_Å": {"Nb–C": 2.171}, "bond_order": 0.85, "relaxed_force_constant_N_per_m": 163, "ligand's_intrinsic_charge_e": -0.27}, {"ligand": "Et", "count": 2, "distances_Å": {"Nb–C": 2.191}, "bond_order": 0.82, "relaxed_force_constant_N_per_m": 165, "ligand's_intrinsic_charge_e": -0.3}], "angles_degrees": {"C–Nb–C": [80, 82, 83, 99, 110, 113, 125, 135, 136]}, "centre's_charge_e": {"intrinsic": 1.3, "Bader": 2.04}, "dipole_moment_D": 1.94, "highest_filled_level_eV": -6.6, "orbital_gap_eV": 5.14, "zero_point_energy_kJ_per_mol": 844.7, "entropy_at_298_K_J_per_mol_K": 557, "strongest_harmonic_infrared_bands_[cm⁻¹,km/mol]": [[417, 43], [556, 63], [3024, 164], [3080, 138], [3113, 68]], "atoms_Å": "Nb 0.000 0.000 0.000; C 2.959 -0.109 1.257; C 1.489 0.072 1.578; H 3.318 0.674 0.583; H 3.590 -0.073 2.151; H 3.148 -1.064 0.763; H 1.331 1.002 2.137; H 1.134 -0.734 2.239; C 0.901 -2.953 0.950; C 0.757 -2.039 -0.259; H 1.032 -3.999 0.654; H 1.762 -2.685 1.564; H 0.020 -2.919 1.599; H 1.661 -2.052 -0.876; H -0.040 -2.438 -0.906; C -0.185 2.566 0.724; C 0.785 2.023 -0.298; H -0.898 3.280 0.310; H -0.839 1.762 1.161; H 0.296 3.005 1.598; H 1.830 2.148 -0.027; H 0.621 2.432 -1.292; C -3.125 0.456 1.087; C -1.954 -0.472 0.828; H -3.424 0.992 0.182; H -2.879 1.211 1.838; H -4.011 -0.076 1.449; H -1.663 -0.993 1.755; H -2.255 -1.276 0.135; C -1.207 0.811 -2.190; C 0.048 -0.032 -2.169; H -1.079 1.781 -2.668; H -1.575 1.074 -1.158; H -2.064 0.298 -2.628; H -0.101 -1.023 -2.592; H 0.910 0.443 -2.630"}}, {"species": "NbEt4", "name": "tetraethylniobium", "formula": "C8H20Nb", "spin": "doublet", "⟨S²⟩_in_ωB97M-V": 0.754, "starts_relaxed": {"by the learned potential": 32, "by DFT, until clearly higher": 3}, "in_PBE0-D3(BJ)": {"bonds_to_the_centre": [{"ligand": "Et", "count": 2, "distances_Å": {"Nb–C": 2.164}, "bond_order": 0.88, "relaxed_force_constant_N_per_m": 188, "ligand's_intrinsic_charge_e": -0.34}, {"ligand": "Et", "count": 2, "distances_Å": {"Nb–C": 2.129}, "bond_order": 0.87, "relaxed_force_constant_N_per_m": 216, "ligand's_intrinsic_charge_e": -0.24}], "angles_degrees": {"C–Nb–C": [94, 109, 110, 112, 115]}, "centre's_charge_e": {"intrinsic": 1.22, "Bader": 1.87}, "centre's_intrinsic_spin_population": 1.03, "dipole_moment_D": 1.07, "highest_filled_level_eV": -4.66, "orbital_gap_eV": 3.45, "zero_point_energy_kJ_per_mol": 664.4, "entropy_at_298_K_J_per_mol_K": 546, "strongest_harmonic_infrared_bands_[cm⁻¹,km/mol]": [[372, 44], [469, 50], [3020, 155], [3075, 114], [3094, 59]], "atoms_Å": "Nb 0.000 0.000 0.000; C -2.935 -0.526 0.140; C -1.721 -1.225 -0.469; H -3.848 -1.124 0.058; H -2.796 -0.318 1.206; H -3.139 0.431 -0.349; H -1.859 -1.357 -1.550; H -1.602 -2.231 -0.043; C -0.668 2.019 -1.452; C -0.370 2.096 0.040; H -1.697 2.283 -1.696; H 0.007 2.624 -2.056; H -0.553 0.990 -1.888; H 0.501 2.710 0.273; H -1.224 2.426 0.631; C 2.753 0.566 -1.225; C 1.757 -0.584 -1.122; H 2.338 1.411 -1.781; H 3.043 0.944 -0.240; H 3.679 0.276 -1.733; H 2.228 -1.461 -0.655; H 1.443 -0.905 -2.126; C 1.642 0.521 2.680; C 0.405 -0.137 2.093; H 1.884 0.159 3.685; H 2.526 0.349 2.060; H 1.505 1.603 2.750; H 0.536 -1.242 2.053; H -0.478 0.033 2.719"}}, {"species": "Et", "name": "ethyl radical", "formula": "C2H5", "smiles": "[CH2]C", "spin": "doublet", "⟨S²⟩_in_ωB97M-V": 0.753}], "run_times": ["search over shapes, conformers and spins, with the learned potential OrbMol-v2, 3 runs (7 to 36 atoms): 14 to 503 s each on 4 vCPUs (AMD EPYC, Intel Xeon).", "PBE0-D3(BJ) relaxations and vibrations, in the DFT code, 2 runs (29 to 36 atoms): 577 to 1,134 s each on 16 vCPUs (AMD EPYC, Intel Xeon).", "single points in four functionals, with PBE0's charges and bond orders, in the DFT code, 2 runs (29 to 36 atoms): 280 to 359 s each on 16 vCPUs (AMD EPYC).", "PBE0-D3(BJ) relaxations and vibrations, in the DFT code (7 atoms): 20 s on 4 vCPUs (AMD EPYC).", "single points in four functionals, with PBE0's charges and bond orders, in the DFT code (7 atoms): 19 s on 4 vCPUs (AMD EPYC).", "PBE0 single points without and with spin–orbit coupling, in the DFT code (36 atoms): 41 s on 16 vCPUs (AMD EPYC).", "CCSD(T) in a triple-zeta basis, and MP2 in a quadruple-zeta one, in the DFT code, 2 runs (29 to 36 atoms): 84 to 111 s each on one H200.", "PBE0 single points without and with spin–orbit coupling, in the DFT code (29 atoms): 354 s on 8 vCPUs (AMD EPYC).", "PBE0 single points without and with spin–orbit coupling, in the DFT code (7 atoms): 6 s on 4 vCPUs (AMD EPYC).", "CCSD(T) in a triple-zeta basis, and MP2 in a quadruple-zeta one, in the DFT code (7 atoms): 9 s on 4 vCPUs (AMD EPYC).", "PBE0-D3(BJ) single points of the two unrelaxed fragments, in the DFT code (29 atoms): 47 s on 8 vCPUs (AMD EPYC)."]}